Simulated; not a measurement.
{"formula": "Cu3Sn4", "space_group": "C2/m", "property": "relaxed structure and formation energy", "method": {"name": "r²SCAN", "program": "dft", "known_error": "On alloys and other crystals with few anions or none in our tests, it missed measured formation enthalpies by 0.05 eV per atom and volumes by 1.5% on average. Its competing phases and elements may have used any of our builds. Put on one zero, their energies agreed within 0.13 meV per atom in nine of ten, but about one magnetic run in fifty ended in another state."}, "notes": ["A learned potential took the relaxation's first steps, and DFT finished it. No distortion of lower symmetry was looked for, except any that an order of spins or orbitals brings, so the crystal may be unstable against one.", "The values with spin–orbit coupling rest on a further run, with no atom moved. All the others leave it out.", "The hull is built from a list of measured and predicted phases of these elements, in the same method. Most of those were relaxed by a learned potential and then loosely by DFT, which in a few left the potential's cell as it was.", "In our tests the cohesive energies of 22 transition metals missed by 0.4 eV per atom on average, and a compound carries its elements' errors in proportion.", "The states at the Fermi level are averaged over about 0.1 eV.", "A label such as Cu1 counts that element's sites, in the structure's order.", "The formation energy is relative to fcc Cu and grey Sn.", "Our list of phases has no other structure of this formula, so none was compared.", "r²SCAN puts grey tin, the reference for Sn, about 0.1 eV per atom too far below white tin, the metal (against the real difference in Mehl et al., arXiv:2010.07168). So a metal's formation energy can be about 0.1 eV too high for each Sn atom, as our fit to measured intermetallics also finds, with a wide scatter. That changes its energy above the hull only where elemental Sn is a competing phase."], "values": {"formation_energy_eV_per_atom": 0.078, "energy_above_hull_meV_per_atom": 78, "cohesive_energy_eV_per_atom": 3.45, "band_gap_eV": 0.0, "states_at_fermi_level_per_eV_per_atom": 0.33, "unenhanced_sommerfeld_coefficient_mJ_per_K2_per_mol_of_atoms": 0.78, "density_g_per_cm3": 8.02, "volume_Å3_per_atom": 19.68, "magnetic_order": "none", "formation_energy_with_spin_orbit_eV_per_atom": 0.081, "band_gap_with_spin_orbit_eV": 0.0, "states_at_fermi_level_with_spin_orbit_per_eV_per_atom": 0.33, "dimensions_of_bonding": 3, "is_polar": false, "nearest_neighbours_Å": {"Cu–Sn": 2.65, "Cu–Cu": 2.68}, "neighbours": {"Cu1": "6 Sn (2 at 2.65 and 4 at 2.69 Å) and 2 Cu at 2.77 Å", "Cu2": "3 Cu (2 at 2.68 and 1 at 2.77 Å) and 7 Sn (1 at 2.77, 3 at 2.78 and 3 at 2.83 Å)", "Sn1": "5 Cu at 2.65 to 2.83 Å and 4 Sn (2 at 3.12 and 2 at 3.42 Å)", "Sn2": "5 Cu (2 at 2.69, 2 at 2.78 and 1 at 2.83 Å) and 4 Sn (1 at 2.98, 1 at 3.33 and 2 at 3.42 Å)"}, "lowest_mixture_of_other_formulas": [{"formula": "Sn", "share_of_atoms": 0.571}, {"formula": "Cu", "share_of_atoms": 0.429}], "energy_above_that_mixture_meV_per_atom": 78}, "structure": {"cell": {"a": 12.5, "b": 4.225, "c": 5.472, "beta": 107.55}, "sites": [["Cu", "2a", 0, 0, 0], ["Cu", "4i", 0.2135, 0, 0.3467], ["Sn", "4i", 0.1742, 0, 0.8187], ["Sn", "4i", 0.4345, 0, 0.6866]], "relaxed_in": "r²SCAN", "before_relaxation": {"source": "a calculated one from the Alexandria database", "space_group": "C2/m", "cell": {"a": 12.566, "b": 4.304, "c": 5.545, "beta": 108.19}, "sites": [["Cu", "2a", 0, 0, 0], ["Cu", "4i", 0.2133, 0, 0.3421], ["Sn", "4i", 0.1727, 0, 0.8135], ["Sn", "4i", 0.4344, 0, 0.6871]]}}, "notes_on_the_results": {"notes": ["The relaxed crystal is itself among the listed phases, one from Alexandria.", "No lower state came from starting with parallel spins."]}, "run_times": {"relaxation_and_ground_state": ["The learned potential PET-MAD, first guess at the structure, which DFT may not use (7 atoms): 14 s on 4 vCPUs (AMD EPYC).", "r²SCAN single point, 5 runs (7 atoms): from 7 s (72 k-points, spin-polarised) to 47 s (720 k-points) on 4 vCPUs (Intel Xeon), summing to 86 s.", "r²SCAN relaxation (7 atoms, 315 k-points, 6 steps): 15 s on 4 vCPUs (AMD EPYC 9R45).", "r²SCAN relaxation (7 atoms, 720 k-points, 5 steps): 3 s on one H100 GPU.", "r²SCAN single point with band energies (7 atoms, 360 k-points, bands at 432 k-points): 27 s on 4 vCPUs (AMD EPYC 9R45).", "r²SCAN single point with density of states (7 atoms, 147 k-points, 1,176-point k-mesh for the density of states): 32 s on 4 vCPUs (Intel Xeon 6975P-C).", "r²SCAN+SOC single point with density of states (7 atoms, 147 k-points, 1,176-point k-mesh for the density of states): 72 s on 4 vCPUs (Intel Xeon 6975P-C).", "Together these used 16 vCPU-minutes and 3 s of an H100."]}}